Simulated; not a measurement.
{"formula": "KTbSnCl6", "space_group": "P-31c", "property": "band gap", "method": {"name": "HSE06, without phonons or spin–orbit coupling, but for the values that name the coupling", "program": "our DFT code"}, "notes": ["HSE06's band edges were sought on its k-mesh, at points where the ground state's bands lie at or near their edges, and where its own levels pointed to a narrower gap. So a place that symmetry doesn't fix is usually taken from those bands, and is only rough.", "Real 4f levels can lie within the gap, and absorb light below it.", "Coordinates of k are in the reciprocal axes of the conventional cell.", "The remaining notes are on the crystal's structure and ground state.", "Tb is calculated as trivalent, with its 4f electrons held in the core, so their moment and levels are left out. Its PAW file is pslibrary's, regenerated with an added f projector that was set by agreement with VASP.", "The ground state's values with spin–orbit coupling are our DFT code's without it, plus the changes that VASP finds in r²SCAN, since our DFT code can't add it with our PAW files that hold 4f electrons in the core."], "structure": {"cell": {"a": 7.189, "c": 12.623}, "sites": [["K", "2b", 0, 0, 0], ["Tb", "2c", "1/3", "2/3", 0.25], ["Sn", "2d", "2/3", "1/3", 0.25], ["Cl", "12i", 0.0191, 0.3736, 0.131]], "relaxed_in": "r²SCAN+rVV10", "starting_structure": "a calculated one from the Alexandria database"}, "values": {"band_gap_eV": 4.85, "gap_type": "indirect", "valence_top_at": "M", "conduction_bottom_at": "Γ", "least_direct_gap_eV": 4.98, "least_direct_gap_at": "near k = (0.24, −0.05, 0.02)", "band_gap_with_spin_orbit_eV": 4.75, "least_direct_gap_with_spin_orbit_eV": 4.81}, "ground_state": {"method": "r²SCAN+rVV10", "program": "our DFT code", "energy_above_hull_meV_per_atom": 49, "band_gap_eV": 4.24, "band_gap_with_spin_orbit_eV": 4.15, "magnetic_order_without_4f_moments": "none"}, "notes_on_the_results": {"notes": ["The gap with spin–orbit coupling is HSE06's, less the 0.10 eV that the coupling takes from the gap in VASP's r²SCAN on this structure. That is only an estimate. The least direct gap with it is estimated in the same way. The coupling can't be added in our DFT code, since our PAW files with 4f electrons in the core are only scalar-relativistic."], "on_the_method": {"known_error": "In our tests on ten ionic halides to which it gave 4 to 6 eV, HSE06 was 1.1 to 2.6 eV narrower than the measured band gap."}}, "run_times": {"this_property": ["Our DFT code, HSE06 single point with band energies (18 atoms, 12 k-points, bands at 6 k-points): 3.5 min on 16 vCPUs (Intel Xeon)."]}}